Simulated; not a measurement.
{"formula": "AgPO3", "space_group": "Pnma", "property": "spin–orbit splittings at the band edges", "method": {"name": "r²SCAN with spin–orbit coupling", "program": "dft", "known_error": "In our tests on 11 semiconductors with no atom heavier than tellurium, r²SCAN's split-off energies were typically 5% under the measured ones (in Carrier and Wei, arXiv:cond-mat/0403409), while its gaps are usually too narrow, and its spin splittings have had only one test against measurement (Sakano et al., arXiv:1205.3005)."}, "notes": ["The bands, and so the gap, were made self-consistent with spin–orbit coupling, with no atom moved.", "The crystal has an inversion, which with time reversal keeps every level twofold, so no band's spins are split.", "The remaining notes are on the crystal's structure and ground state.", "r²SCAN puts Cu's and Ag's filled d levels too high, so such a compound's gap is typically 0.8 to 1.5 eV too narrow, and can close."], "caution": "The crystal's structure or ground state is in some doubt; see the notes after the results.", "values": {"r²SCAN_gap_without_the_coupling_eV": 2.4, "r²SCAN_gap_with_the_coupling_eV": 2.37, "valence_top_at": "Γ", "conduction_bottom_at": "Γ", "valence_spin_splitting_meV": 0, "valence_spin_splitting_coefficient_α_eV_Å": 0, "conduction_spin_splitting_meV": 0, "conduction_spin_splitting_coefficient_α_eV_Å": 0}, "structure": {"cell": {"a": 4.459, "b": 11.452, "c": 5.431}, "sites": [["Ag", "4a", 0, 0, 0], ["P", "4c", 0.2673, 0.25, 0.0752], ["O", "4c", 0.421, 0.25, 0.3442], ["O", "8d", 0.3346, 0.1368, 0.9508]], "relaxed_in": "r²SCAN", "starting_structure": "a calculated one from the Alexandria database"}, "ground_state": {"method": "r²SCAN", "program": "dft", "energy_above_hull_meV_per_atom": 60, "magnetic_order": "none"}, "notes_on_the_results": {"notes": ["Without the coupling, neither edge is a threefold level that lies clear of the other bands, so no split-off energy is given.", "The remaining notes are on the crystal's structure and ground state.", "The crystal's relaxation moved far from the starting structure.", "The crystal lies 60 meV per atom above another structure of this formula, a measured one (COD 2229539) in space group P2_1/c."]}, "run_times": {"this_property": ["r²SCAN+SOC single point with band energies (20 atoms, 40 k-points, with a search for the band edges over many further k-points): 16 s on 16 vCPUs (AMD EPYC)."]}}